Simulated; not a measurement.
{"series": "The size of Mn on a site of Ti in metals", "what_changes": "the host", "about": "These values are gathered from the members' own records, and the series may have further members that aren't given here. A pair of members is compared in the methods that have both. The methods disagree on it if two put it in opposite orders, each by more than any stated margin, and it's otherwise too close to tell if one is within that margin. Signs are counted likewise. A percentage is null where the mean size is within the margin. Agreement between methods doesn't show that they're right.", "quantities": [{"quantity": "the relaxation volume, in Å³", "methods_and_checks": ["Plane-wave PAW DFT, from supercells' stresses, with each method on its own lattice. On about 4×4×4 k-points the main method (PBEsol, or RPBE in Fe, Co and Ni) missed 63 measured volumes of solutes and vacancies in elemental metals by just over 25% of their mean size on average, with every clear sign right, which narrowly fails a mark that was set beforehand. It was worst in iron and for both vacancies that were checked, whose contractions came out about twice the measured ones. No compound was checked. The series' departures from straight lines depend on the k-mesh, and are unsure."], "members": [{"member": "C54 TiSi2", "PBEsol": -8.4, "r²SCAN": -5.7, "RPBE": -8.7}, {"member": "rock-salt TiC", "PBEsol": -3.3, "r²SCAN": -2.6, "RPBE": -3.0}, {"member": "rock-salt TiN", "note": "The stress and the energies under pressure disagree on this volume.", "PBEsol": -0.3, "r²SCAN": 1.1, "RPBE": 0.7}], "agreement": {"margin": 0.7, "all methods": {"on_each_member's_sign": {"agree": 2, "disagree": 0, "too_close_to_tell": 1}, "on_each_pair's_order": {"agree": 3, "disagree": 0}}, "r²SCAN against PBEsol": {"on_each_member's_sign": {"agree": 2, "disagree": 0, "too_close_to_tell": 1}, "on_each_pair's_order": {"agree": 3, "disagree": 0}, "mean_difference": 1.6, "mean_absolute_difference_as_percent_of_the_mean_size": 40.0, "mean_absolute_difference_in_changes_between_members_as_percent_of_their_mean_size": 24.7}, "RPBE against PBEsol": {"on_each_member's_sign": {"agree": 2, "disagree": 0, "too_close_to_tell": 1}, "on_each_pair's_order": {"agree": 3, "disagree": 0}, "mean_difference": 0.333, "mean_absolute_difference_as_percent_of_the_mean_size": 13.3, "mean_absolute_difference_in_changes_between_members_as_percent_of_their_mean_size": 16.0}}}]}